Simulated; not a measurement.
{"material": "amorphous Hf₉₀Sr₁₀ oxynitride with 17% N", "family": "amorphous high-κ oxides", "design": {"base": "Hf", "second": "Sr", "second_percent": 10, "third": null, "third_percent": 0, "fourth": null, "fourth_percent": 0, "nitrogen": 17}, "nominal_atomic_percent": {"Hf": 32.71, "N": 10.82, "O": 52.83, "Sr": 3.63}, "method": "One cell of this glass, which learned potentials quenched from the melt and DFT then relaxed. One cell's values scatter about the glass's. Springs kept the hot anions from pairing. So fast a quench leaves more disorder than a real glass has, and the composition may really crystallise or unmix. VASP then calculated the cells in r²SCAN+rVV10 at one k-point, without spin. A cell counts as relaxed if no force is over 0.15 eV/Å. A learned potential proposes how the ions follow a strain or a field, and directions in which it slides are pinned. That can leave one cell's modulus a fifth too high. The moduli are Voigt's averages, an upper bound. Neighbours are counted within 1.32 times the cation's usual distance to its three nearest anions, and their means are over the cations. The mean bond length averages each kind of bond's median. The formation energy is from the elements' crystals and molecules, whose runs had their own cutoff and k-meshes, with no correction. The electrons' responses are plain r²SCAN's. The spectrum is of independent electrons on a finer mesh, with the empty bands raised by HSE06's shift. Tauc's line is fitted where α is 30,000 to 200,000 per cm, and no gap is given where it ends well below the cells' lowest transitions. The index is at 633 nm, from ε∞ in a finite field, with that spectrum's dispersion.", "check_against_measurements": {"summary": "Against measurements on dense films and bulk glasses of oxides and oxynitrides, this method's mean error, and its root-mean-square error in a change, were: density 1% low and 5% (45 cases); Young's modulus 18% low and 21% (29 cases); index 1% high and 3% (34 cases); dielectric constant κ 3% low and 37% (76 cases); Tauc gap 13% low and 23% (31 cases, and 1 with no value). Over amorphous materials of all sorts, they were 1% high and 2% for 50 bond lengths, and 1% high and 13% for 53 coordination numbers. No formation energy or thermal conductivity was compared.", "properties": {"density": {"bar": "met", "least_change_taken_as_resolved": "12%"}, "Young's modulus": {"bar": "missed, with an error in a change of 21% (23% among films), against a bar of 11% and 64% for predicting no change", "least_change_taken_as_resolved": "26%"}, "refractive index": {"bar": "missed, with an error in a change of 4.1% among films, against a bar of 3.5% and 19% for predicting no change", "least_change_taken_as_resolved": "7%"}, "dielectric constant κ": {"bar": "missed, with an error in a change of 37% (45% among films), against a bar of 15% and 90% for predicting no change", "least_change_taken_as_resolved": "57%"}, "Tauc gap": {"bar": "missed, with an error in a change of 23%, against a bar of 9% and 39% for predicting no change", "least_change_taken_as_resolved": "26%"}, "mean bond length": {"bar": "missed, with an error in a change of 2.7% among films, against a bar of 2% and 22% for predicting no change", "least_change_taken_as_resolved": "4%"}, "mean coordination number": {"bar": "missed, with an error in a change of 13% (15% among films), against a bar of 10% and 69% for predicting no change", "least_change_taken_as_resolved": "17%"}}}, "atoms_in_the_cell": {"Hf": 35, "N": 12, "O": 55, "Sr": 3}, "density_g_per_cm3": 9.177, "youngs_modulus_gpa": 122.767, "mean_coordination": 6.079, "mean_bond_length_angstrom": 2.151, "formation_energy_ev_per_atom": -3.294, "static_dielectric_constant": 19.259, "refractive_index": 2.192, "tauc_gap_ev": 3.969, "bulk_modulus_gpa": 110.632, "shear_modulus_gpa": 46.677, "electronic_dielectric_constant": 4.604, "hse06_gap_between_levels_at_gamma_ev": 3.853, "failures": [], "structure_from_the_learned_potential": {"cubic_cell_side_angstrom": 11.122, "positions_angstrom": {"Hf": [[4.408, 10.227, 2.282], [2.224, 7.742, 4.022], [10.13, 5.372, 4.536], [0.043, 8.54, 6.664], [2.005, 5.137, 10.017], [10.355, 8.812, 3.583], [3.691, 9.885, 9.63], [8.012, 3.795, 2.404], [4.989, 6.663, 9.372], [3.927, 9.889, 6.036], [1.892, 3.949, 5.363], [6.856, 3.531, 8.961], [3.808, 2.927, 7.828], [10.313, 3.765, 7.784], [2.12, 3.545, 2.327], [3.542, 6.585, 6.572], [7.575, 6.423, 11.075], [5.973, 1.324, 0.101], [1.5, 0.491, 4.228], [10.784, 5.657, 1.406], [2.827, 1.682, 10.724], [7.0, 9.336, 9.902], [7.632, 6.748, 7.25], [1.234, 0.844, 7.489], [5.063, 4.478, 0.833], [7.581, 3.661, 5.826], [9.212, 0.655, 8.685], [7.44, 11.056, 2.661], [9.586, 1.515, 4.505], [7.755, 9.949, 6.033], [9.428, 9.542, 0.696], [0.47, 9.846, 9.739], [1.452, 8.27, 1.146], [6.073, 0.83, 7.877], [10.508, 6.817, 9.307]], "N": [[0.256, 5.007, 8.862], [1.072, 9.5, 3.66], [7.223, 7.397, 9.164], [6.159, 5.112, 10.113], [2.698, 3.303, 9.509], [7.644, 1.769, 9.422], [9.215, 10.164, 2.626], [2.44, 2.453, 4.097], [9.805, 11.046, 10.373], [2.065, 0.156, 9.339], [7.749, 10.412, 7.991], [6.057, 2.938, 7.105]], "O": [[5.136, 8.461, 10.354], [0.742, 8.148, 8.517], [2.492, 5.89, 4.923], [0.593, 4.469, 3.463], [7.84, 0.391, 4.701], [6.771, 3.067, 0.859], [11.068, 1.204, 3.197], [9.86, 8.555, 10.072], [8.247, 5.567, 5.587], [8.348, 4.586, 7.963], [10.403, 7.882, 1.7], [4.038, 11.07, 0.341], [1.326, 6.737, 2.515], [7.19, 8.079, 5.829], [4.028, 8.998, 7.813], [9.15, 5.821, 2.875], [1.944, 2.639, 6.949], [6.612, 3.705, 4.079], [2.328, 8.805, 10.516], [4.299, 2.592, 0.675], [4.197, 8.047, 5.019], [1.217, 4.476, 0.723], [2.098, 10.753, 6.103], [4.049, 0.961, 7.308], [10.825, 1.974, 8.463], [3.61, 4.463, 6.493], [9.685, 3.902, 1.339], [3.116, 6.295, 8.517], [3.24, 8.542, 2.253], [9.428, 5.918, 10.876], [0.438, 9.948, 0.707], [9.172, 3.485, 4.264], [5.51, 6.361, 7.279], [10.9, 10.437, 7.798], [9.697, 9.507, 5.487], [7.683, 8.335, 0.524], [9.659, 7.276, 7.429], [3.834, 4.532, 2.428], [6.68, 5.573, 1.673], [6.096, 9.455, 2.96], [5.118, 2.187, 9.419], [7.288, 10.836, 0.509], [11.104, 4.332, 6.057], [5.605, 0.862, 2.232], [0.779, 6.774, 10.963], [0.111, 1.075, 5.664], [5.784, 10.73, 6.093], [1.709, 1.889, 1.17], [5.595, 10.83, 9.509], [1.974, 8.078, 6.142], [3.819, 5.798, 10.95], [8.905, 2.271, 6.483], [10.894, 7.221, 4.905], [8.398, 1.764, 2.576], [3.623, 10.886, 3.985]], "Sr": [[4.881, 2.026, 4.322], [6.305, 7.095, 3.705], [10.406, 1.662, 0.955]]}}, "structure_relaxed_by_dft": {"cubic_cell_side_angstrom": 11.1, "positions_angstrom": {"Hf": [[4.396, 10.207, 2.275], [2.216, 7.702, 4.021], [10.126, 5.355, 4.531], [0.051, 8.547, 6.657], [2.002, 5.15, 10.01], [10.314, 8.761, 3.58], [3.703, 9.854, 9.621], [7.987, 3.786, 2.396], [4.968, 6.66, 9.356], [3.895, 9.848, 6.024], [1.881, 3.934, 5.345], [6.84, 3.524, 8.952], [3.801, 2.929, 7.814], [10.295, 3.761, 7.782], [2.131, 3.534, 2.321], [3.543, 6.553, 6.563], [7.554, 6.408, 11.073], [5.972, 1.307, 0.099], [1.488, 0.479, 4.203], [10.757, 5.671, 1.388], [2.841, 1.679, 10.692], [7.014, 9.307, 9.865], [7.614, 6.725, 7.226], [1.25, 0.85, 7.471], [5.045, 4.469, 0.835], [7.576, 3.645, 5.811], [9.207, 0.659, 8.652], [7.413, 11.051, 2.67], [9.575, 1.5, 4.481], [7.721, 9.919, 5.998], [9.399, 9.549, 0.699], [0.481, 9.827, 9.723], [1.444, 8.273, 1.169], [6.056, 0.81, 7.855], [10.471, 6.825, 9.279]], "N": [[0.25, 5.012, 8.856], [1.061, 9.461, 3.606], [7.205, 7.366, 9.153], [6.128, 5.099, 10.103], [2.678, 3.309, 9.497], [7.608, 1.738, 9.396], [9.181, 10.13, 2.649], [2.461, 2.429, 4.086], [9.808, 11.045, 10.347], [2.077, 0.147, 9.312], [7.74, 10.373, 7.959], [6.042, 2.92, 7.101]], "O": [[5.138, 8.448, 10.343], [0.748, 8.137, 8.503], [2.463, 5.872, 4.928], [0.607, 4.433, 3.481], [7.804, 0.411, 4.692], [6.768, 3.056, 0.84], [11.049, 1.196, 3.164], [9.806, 8.566, 10.036], [8.248, 5.552, 5.571], [8.317, 4.578, 7.938], [10.377, 7.879, 1.682], [4.045, 11.042, 0.335], [1.301, 6.711, 2.509], [7.185, 8.046, 5.788], [4.038, 8.956, 7.805], [9.152, 5.841, 2.869], [1.94, 2.65, 6.938], [6.602, 3.685, 4.068], [2.326, 8.8, 10.513], [4.295, 2.59, 0.693], [4.186, 8.015, 5.007], [1.206, 4.473, 0.728], [2.066, 10.708, 6.081], [4.012, 0.947, 7.287], [10.824, 1.974, 8.454], [3.623, 4.444, 6.455], [9.651, 3.915, 1.327], [3.102, 6.264, 8.502], [3.242, 8.515, 2.255], [9.402, 5.916, 10.848], [0.423, 9.939, 0.702], [9.16, 3.473, 4.253], [5.51, 6.346, 7.259], [10.889, 10.427, 7.786], [9.68, 9.515, 5.477], [7.666, 8.314, 0.522], [9.632, 7.287, 7.406], [3.816, 4.571, 2.426], [6.669, 5.542, 1.682], [6.072, 9.438, 2.971], [5.085, 2.169, 9.408], [7.301, 10.82, 0.517], [11.076, 4.344, 6.066], [5.584, 0.86, 2.232], [0.764, 6.783, 10.936], [0.117, 1.092, 5.638], [5.754, 10.697, 6.082], [1.717, 1.887, 1.154], [5.602, 10.808, 9.494], [1.989, 8.07, 6.135], [3.812, 5.819, 10.939], [8.894, 2.248, 6.483], [10.903, 7.206, 4.916], [8.387, 1.762, 2.559], [3.603, 10.847, 3.983]], "Sr": [[4.889, 1.986, 4.374], [6.253, 7.083, 3.683], [10.403, 1.703, 0.922]]}}, "run_times": ["melt and quench on the learned potential PET-MAD-S 1.6 (with VASP's single points, to correct its pressure), 6 runs (94 to 105 atoms): 4,491 to 6,882 s each on 4 vCPUs (AMD EPYC, Intel Xeon).", "r²SCAN+rVV10 relaxation in VASP, 6 runs (94 to 105 atoms): 573 to 1,753 s each on 16 vCPUs (AMD EPYC).", "r²SCAN response to a field in VASP, 4 runs (94 to 105 atoms): 1,580 to 2,645 s each on 16 vCPUs (AMD EPYC).", "r²SCAN+rVV10 force constants in VASP, 4 runs (94 to 105 atoms): 558 to 1,086 s each on 16 vCPUs (AMD EPYC).", "r²SCAN+rVV10 elastic constants in VASP, 6 runs (94 to 105 atoms): 1,043 to 2,188 s each on 16 vCPUs (AMD EPYC, Intel Xeon).", "HSE06 levels in VASP, 4 runs (94 to 105 atoms): 265 to 453 s each on 16 vCPUs (AMD EPYC).", "r²SCAN optical spectrum in VASP, 4 runs (94 to 105 atoms): 902 to 973 s each on 16 vCPUs (AMD EPYC)."]}